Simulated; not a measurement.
{"formula": "Ge4Se3S", "space_group": "P-1", "property": "a dopant's or impurity's charge states, levels and formation energy", "of": {"defect": "C on Ge's site", "site": ["Ge", "2i", 0.1277, 0.246, 0.1248]}, "series": ["Guests on Ge's site in Ge4Se3S (P-1)", "C on Ge's site in different crystals"], "results": {"r²SCAN+rVV10": {"method": {"name": "r²SCAN+rVV10 supercell at one k-point, searched from several starting structures in PBEsol, corrected for its size, and set against HSE06's band edges, with the energies of the states that are stable or nearly so from a larger supercell of 144 atoms at four k-points", "program": "VASP 6.6.1 for the supercells and the alignment of the band edges, and our DFT code for the host's permittivities, gap in HSE06 and competing phases, with our own scripts for the search, the relaxations and the size correction", "known_error": "As it's run here, against 16 measured levels of s and p elements on a site (12 in Si or Ge), this method was 0.09 eV off on average, or 7% of the gap (34% at worst), where guessing mid-gap is 31% off. That passed our mark. It gave no value for 2 more. The tests of the method as it's run here weren't blind: the calculation, and our rules for which values count, were refined after results on those cases had been seen, though nothing was fitted to them. Formation energies were checked only for 8 interstitial 3d metals in Si, and were 0.43 eV (16%) from measured ones on average, and mostly too low.", "formation_energies": "They are VASP's, all raised by 0.04 eV, which is our DFT code's difference from it on single points at a charge of 0, each with its own elements. That is because VASP's PAW files here are lighter."}, "values": {"host_band_gap_in_HSE06_eV": 1.46, "stable_charges": [2, 1, 0], "transition_levels": [{"charges": "+2/+1", "above_valence_band_eV": 0.12, "below_conduction_band_eV": 1.33}, {"charges": "+1/0", "above_valence_band_eV": 0.55, "below_conduction_band_eV": 0.91}], "formation_energy_with_fermi_level_at_valence_band_top_eV": {"+2": 3.41, "+1": 3.54, "0": 4.08}, "formation_energy_with_fermi_level_in_mid_gap_eV": 4.08, "growth_for_these_energies": {"favours_the_defect": "most", "chemical_potentials_from_elements_at_0_K_eV": {"C": 0.0, "Ge": 0.0}, "in_equilibrium_with": ["the phases into which the crystal would decompose, in its place", "elemental C", "elemental Ge"]}, "unpaired_electrons": {"+2": 0, "+1": 1, "0": 0}, "capture_of_a_carrier": {"check_of_the_relaxation_energy": {"method": "r²SCAN+rVV10 in VASP, on its own structures, corrected for each cell's size", "in_the_first_supercell_at_one_k_point_eV": 0.43, "in_144_atoms_with_four_k_points_eV": 0.39}, "charge_before": 1, "captures": "electron", "zero_phonon_line_eV": 0.91, "relaxation_energy_eV": 0.43, "mean_phonon_energy_meV": 19, "huang_rhys_factor": 22.4, "classical_barrier_to_nonradiative_capture_eV": 0.13, "emission_peak_if_radiative_eV": 0.48, "emission_width_at_300_K_eV": 0.36}}, "bader_charges": {"method": "Bader's partition of r²SCAN+rVV10's density in our DFT code, on VASP's structures and spins, in units of e. They are usually much smaller than formal charges.", "by_the_cell's_charge": {"+2": {"guest": -0.62, "atom_that_it_replaces": 0.69, "nearest_neighbours": [{"element": "Se", "count": 3, "mean_charge": -0.02, "in_the_perfect_crystal": -0.68}]}, "+1": {"guest": -0.59, "atom_that_it_replaces": 0.69, "nearest_neighbours": [{"element": "Se", "count": 3, "mean_charge": -0.13, "in_the_perfect_crystal": -0.68}]}, "0": {"guest": -0.49, "atom_that_it_replaces": 0.69, "nearest_neighbours": [{"element": "Se", "count": 3, "mean_charge": -0.28, "in_the_perfect_crystal": -0.68}]}}}, "second_code": {"method": "Our DFT code repeated the stable states in r²SCAN+rVV10 as single points on VASP's structures and spins, with its own PAW files and its own energies of the elements. It then searched each for a lower electronic state, with the spin free and the atoms held. The structures, the band edges, any change in a larger supercell and any hydrogen-like estimate are taken from the first calculation, so those aren't checked.", "levels_above_valence_band": {"(+2/+1)": {"VASP_eV": 0.12, "dft_eV": 0.12, "difference_as_percent_of_the_gap": -0.1}, "(+1/0)": {"VASP_eV": 0.55, "dft_eV": 0.54, "difference_as_percent_of_the_gap": -0.1}}, "formation_energy_from_the_elements_in_mid_gap": {"VASP_eV": 4.04, "dft_eV": 4.08, "difference_as_percent": 0.9}, "search_by_charge": {"+2": "It found no state more than 0.05 eV lower.", "+1": "It found no state more than 0.05 eV lower.", "0": "It found no state more than 0.05 eV lower."}}, "g0w0": {"method": "Our DFT code ran G₀W₀ from r²SCAN, without spin–orbit coupling, on the host's own cell, with a k-mesh of 3×3×2, and on the defect's closed shells, with the supercell's 64 sites and one k-point. A closed shell's quasiparticle gives the level with the atoms held, and our own code corrects that for the cell's size, taking its charge as a point. VASP's energy of the relaxation that follows is added where an electron leaves, and subtracted where one arrives. A level that takes several electrons at once is the mean of its steps. These levels weren't converged in the cell's size or checked against measurements, and a d or f level can depend strongly on the functional from which G₀W₀ starts.", "host's_gap_eV": 1.6, "levels": {"(+2/+1)": {"r²SCAN+rVV10's_level_as_percent_of_HSE06's_gap": 9, "G₀W₀'s_level_above_its_valence_band_eV": 0.31, "as_percent_of_its_gap": 19, "steps": [{"from_charge": 2, "to_charge": 1, "G₀W₀'s_level_with_the_atoms_held_eV": 0.68, "r²SCAN+rVV10's_relaxation_energy_eV": 0.34, "change_in_a_larger_supercell_eV": -0.03}]}, "(+1/0)": {"r²SCAN+rVV10's_level_as_percent_of_HSE06's_gap": 37, "G₀W₀'s_level_above_its_valence_band_eV": 0.62, "as_percent_of_its_gap": 39, "steps": [{"from_charge": 0, "to_charge": 1, "G₀W₀'s_level_with_the_atoms_held_eV": 0.17, "r²SCAN+rVV10's_relaxation_energy_eV": 0.46, "change_in_a_larger_supercell_eV": -0.01}]}}}}, "HSE06": {"method": {"name": "HSE06 supercell at one k-point, with the atoms relaxed from where r²SCAN+rVV10 left them after a search in PBEsol, and corrected for its size, with r²SCAN+rVV10's changes of energy in a larger supercell of 144 atoms at four k-points", "program": "Our DFT code, after the semilocal runs in VASP 6.6.1, with our own scripts for the search, the relaxations and the size correction", "known_error": "As it's run here, against 18 measured levels of s and p elements on a site (13 in Si or Ge), this method was 0.08 eV off on average, or 9% of the gap (36% at worst), and mostly too high, where guessing mid-gap is 32% off. That passed our mark. The tests of the method as it's run here weren't blind: the calculation, and our rules for which values count, were refined after results on those cases had been seen, though nothing was fitted to them."}, "values": {"host_band_gap_eV": 1.46, "stable_charges": [2, 1, 0], "transition_levels": [{"charges": "+2/+1", "above_valence_band_eV": 0.17, "below_conduction_band_eV": 1.3}, {"charges": "+1/0", "above_valence_band_eV": 0.68, "below_conduction_band_eV": 0.79}], "capture_of_a_carrier": {"check_of_the_relaxation_energy": {"method": "r²SCAN+rVV10 in VASP, on its own structures, corrected for each cell's size", "in_the_first_supercell_at_one_k_point_eV": 0.43, "in_144_atoms_with_four_k_points_eV": 0.39}, "charge_before": 1, "captures": "electron", "zero_phonon_line_eV": 0.79, "relaxation_energy_eV": 0.36, "mean_phonon_energy_meV": 19, "huang_rhys_factor": 18.6, "classical_barrier_to_nonradiative_capture_eV": 0.13, "emission_peak_if_radiative_eV": 0.43, "emission_width_at_300_K_eV": 0.33}}}, "DD-RSH-CAM": {"method": {"name": "DD-RSH-CAM supercell at one k-point, with the atoms relaxed from where r²SCAN+rVV10 left them after a search in PBEsol, and corrected for its size, with r²SCAN+rVV10's changes of energy in a larger supercell of 144 atoms at four k-points", "program": "Our DFT code, after the semilocal runs in VASP 6.6.1, with our own scripts for the search, the relaxations and the size correction", "known_error": "As it's run here, against 16 measured levels of s and p elements on a site (13 in Si or Ge), this method was 0.10 eV off on average, or 10% of the gap (42% at worst), and mostly too high, where guessing mid-gap is 31% off. That passed our mark. It gave no value for 2 more. The tests of the method as it's run here weren't blind: the calculation, and our rules for which values count, were refined after results on those cases had been seen, though nothing was fitted to them."}, "values": {"host_band_gap_eV": 1.41, "stable_charges": [2, 1, 0], "transition_levels": [{"charges": "+2/+1", "above_valence_band_eV": 0.18, "below_conduction_band_eV": 1.23}, {"charges": "+1/0", "above_valence_band_eV": 0.64, "below_conduction_band_eV": 0.78}], "capture_of_a_carrier": {"check_of_the_relaxation_energy": {"method": "r²SCAN+rVV10 in VASP, on its own structures, corrected for each cell's size", "in_the_first_supercell_at_one_k_point_eV": 0.43, "in_144_atoms_with_four_k_points_eV": 0.39}, "charge_before": 1, "captures": "electron", "zero_phonon_line_eV": 0.78, "relaxation_energy_eV": 0.39, "mean_phonon_energy_meV": 19, "huang_rhys_factor": 19.8, "classical_barrier_to_nonradiative_capture_eV": 0.1, "emission_peak_if_radiative_eV": 0.39, "emission_width_at_300_K_eV": 0.34}}}}, "agreement": "The functionals r²SCAN+rVV10, HSE06 and DD-RSH-CAM agree that this defect can turn positive (a donor level), and that it is stable at a charge of +2, +1 and 0. A level counts here however deep it is, and needn't dope the crystal. Of the levels that can be compared, (+1/0) differs most: r²SCAN+rVV10, HSE06 and DD-RSH-CAM put it 38%, 47% and 45% of the way up their gaps, and differ by 9% of the gap. These results aren't independent: the hybrids start from r²SCAN+rVV10's structures and spins, or from each other's, and try no other charge, and r²SCAN+rVV10 takes HSE06's band edges.", "formation_energy_from_the_elements_in_mid_gap": {"about": "The guest comes from its element at 0 K, and any atom that it replaces returns to its own, so no compound limits their chemical potentials. The Fermi level is in the middle of HSE06's gap, and each method has its own lowest charge there. The elements have r²SCAN's structures and magnetic orders in each method, but for weak moments and moves worth under 0.05 eV, and any change that r²SCAN found in a larger supercell is added in each. Unless it's noted otherwise, the r²SCAN and rev-vdW-DF2 values are VASP's, shifted by our DFT code's difference from it on single points in r²SCAN. The HSE06 value comes from the same code and supercells as its levels, with no dispersion forces. The rev-vdW-DF2 value comes from single points in VASP on r²SCAN's structures and spins, at each charge within 0.5 eV of the lowest in r²SCAN. HSE06's and rev-vdW-DF2's formation energies haven't been checked against measurements.", "r²SCAN+rVV10": {"program": "VASP, shifted towards our DFT code", "charge": 0, "energy_eV": 4.08}, "HSE06": {"program": "our DFT code", "charge": 0, "energy_eV": 4.16, "by_charge_with_fermi_level_at_valence_band_top_eV": {"+2": 3.31, "+1": 3.48, "0": 4.16}}, "rev-vdW-DF2": {"program": "VASP, shifted towards our DFT code", "charge": 0, "energy_eV": 4.12}, "agreement": {"on_the_sign": "they agree", "spread_eV": 0.08, "spread_as_percent_of_the_mean_size": 2}}, "explaining_quantities": {"about": "These are for the first supercell, and the charges that came out stable, except those whose energy is only an estimate. Each functional relaxes from the last one's structure, and stops once it's predicted to gain under 8 meV more (16 in r²SCAN, after its first step), so distances may be a few hundredths of an Å off its own minimum, or still the last one's. One k-point can split bonds that should be equal, by as much as 6% for a soft centre in a narrow gap, and so a splitting of that size doesn't show a real distortion. A guest's move off its site may be false too. Orbitals are Kohn–Sham ones at the supercell's one k-point, which misses the band edges, and count from that functional's own valence-band top with no correction for the cell's charge, so they aren't transition levels. The nearest atoms needn't all be bonded.", "host_band_edges_on_r²SCAN+rVV10's_structure_with_the_mean_potentials_aligned": {"r²SCAN+rVV10": {"valence_band_top_eV": 0.0, "conduction_band_bottom_eV": 1.1}, "HSE06": {"valence_band_top_eV": -0.16, "conduction_band_bottom_eV": 1.3}}, "host_static_permittivity_in_r²SCAN_principal_values": [17.0, 17.6, 21.9], "r²SCAN+rVV10": {"moments_and_shares": "within VASP's atomic spheres", "nearest_atoms_of_the_replaced_atom_Å": {"Se": [2.54, 2.55, 2.57]}, "by_charge": {"+2": {"nearest_atoms_Å": {"Se": [1.86, 1.87, 1.87]}, "guest_off_its_site_Å": 1.22, "largest_move_of_a_host_atom_Å": 0.63, "the_cell's_moment_μB": 0, "highest_filled_orbital": {"eV": -0.22, "percent_on_the_guest": 0}, "lowest_empty_orbital": {"eV": 0.55, "percent_on_the_guest": 30}}, "+1": {"nearest_atoms_Å": {"Se": [1.91, 1.92, 1.92]}, "guest_off_its_site_Å": 1.04, "largest_move_of_a_host_atom_Å": 0.42, "the_cell's_moment_μB": 1, "moment_on_the_guest_μB": 0.35, "highest_filled_orbital": {"eV": -0.05, "percent_on_the_guest": 16}, "lowest_empty_orbital": {"eV": 0.94, "percent_on_the_guest": 30}}, "0": {"nearest_atoms_Å": {"Se": [2.01, 2.01, 2.02]}, "guest_off_its_site_Å": 0.61, "largest_move_of_a_host_atom_Å": 0.41, "the_cell's_moment_μB": 0, "highest_filled_orbital": {"eV": 0.09, "percent_on_the_guest": 22}, "lowest_empty_orbital": {"eV": 1.26, "percent_on_the_guest": 1}}}}, "HSE06": {"moments_and_shares": "Hirshfeld's and Voronoi's, in our DFT code", "nearest_atoms_of_the_replaced_atom_Å": {"Se": [2.54, 2.54, 2.56]}, "by_charge": {"+2": {"nearest_atoms_Å": {"Se": [1.85, 1.86, 1.87]}, "guest_off_its_site_Å": 1.23, "largest_move_of_a_host_atom_Å": 0.65, "the_cell's_moment_μB": 0, "highest_filled_orbital": {"eV": -0.23, "percent_on_the_guest": 0}, "lowest_empty_orbital": {"eV": 0.95, "percent_on_the_guest": 28}}, "+1": {"nearest_atoms_Å": {"Se": [1.9, 1.91, 1.91]}, "guest_off_its_site_Å": 1.05, "largest_move_of_a_host_atom_Å": 0.42, "the_cell's_moment_μB": 1, "moment_on_the_guest_μB": 0.47, "highest_filled_orbital": {"eV": -0.05, "percent_on_the_guest": 15}, "lowest_empty_orbital": {"eV": 1.29, "percent_on_the_guest": 31}}, "0": {"nearest_atoms_Å": {"Se": [2.0, 2.0, 2.01]}, "guest_off_its_site_Å": 0.64, "largest_move_of_a_host_atom_Å": 0.41, "the_cell's_moment_μB": 0, "highest_filled_orbital": {"eV": 0.1, "percent_on_the_guest": 24}, "lowest_empty_orbital": {"eV": 1.65, "percent_on_the_guest": 1}}}}, "DD-RSH-CAM": {"moments_and_shares": "Hirshfeld's and Voronoi's, in our DFT code", "nearest_atoms_of_the_replaced_atom_Å": {"Se": [2.55, 2.55, 2.57]}, "by_charge": {"+2": {"nearest_atoms_Å": {"Se": [1.85, 1.86, 1.86]}, "guest_off_its_site_Å": 1.25, "largest_move_of_a_host_atom_Å": 0.64, "the_cell's_moment_μB": 0, "highest_filled_orbital": {"eV": -0.21, "percent_on_the_guest": 0}, "lowest_empty_orbital": {"eV": 0.97, "percent_on_the_guest": 27}}, "+1": {"nearest_atoms_Å": {"Se": [1.9, 1.91, 1.91]}, "guest_off_its_site_Å": 1.05, "largest_move_of_a_host_atom_Å": 0.42, "the_cell's_moment_μB": 1, "moment_on_the_guest_μB": 0.48, "highest_filled_orbital": {"eV": -0.08, "percent_on_the_guest": 12}, "lowest_empty_orbital": {"eV": 1.3, "percent_on_the_guest": 30}}, "0": {"nearest_atoms_Å": {"Se": [2.01, 2.01, 2.02]}, "guest_off_its_site_Å": 0.64, "largest_move_of_a_host_atom_Å": 0.4, "the_cell's_moment_μB": 0, "highest_filled_orbital": {"eV": 0.03, "percent_on_the_guest": 20}, "lowest_empty_orbital": {"eV": 1.59, "percent_on_the_guest": 1}}}}}, "structure": {"host": {"relaxed_in": "r²SCAN+rVV10", "relaxed_by": "our DFT code", "cell": {"a": 5.879, "b": 5.879, "c": 11.485, "alpha": 101.76, "beta": 102.22, "gamma": 100.71}, "sites": [["Ge", "2i", 0.1277, 0.246, 0.1248], ["Ge", "2i", 0.2418, 0.616, 0.6208], ["Ge", "2i", 0.2437, 0.8702, 0.3798], ["Ge", "2i", 0.3627, 0.2547, 0.8678], ["Se", "2i", 0.2075, 0.697, 0.1512], ["Se", "2i", 0.2975, 0.8064, 0.8498], ["Se", "2i", 0.3033, 0.2989, 0.3545], ["S", "2i", 0.1889, 0.2112, 0.6502]], "starting_structure": "an ordered model of a disordered alloy, made by putting other elements into a structure from the Materials Project or the Crystallography Open Database and relaxing it with the learned potential PET-OMat"}, "defect_in_r²SCAN+rVV10": {"supercell_vectors_Å": [[-11.759, 0.017, -0.021], [3.539, -2.952, -10.849], [-3.71, -11.548, 0.007]], "the_16_nearest_atoms_from_the_guest_by_charge_Å": {"+2": [["Se", -1.61, -0.7, -0.63], ["Se", 0.91, -0.74, 1.46], ["Se", 0.38, 1.75, -0.55], ["Ge", -0.35, 2.71, 2.14], ["Ge", -2.71, -0.03, 2.26], ["S", -2.63, 2.27, 1.48], ["Ge", -1.68, -3.34, -0.86], ["Ge", 3.0, 2.31, -0.84], ["Ge", 1.02, -3.41, 1.7], ["Se", 3.84, -0.74, -0.78], ["Se", 1.51, -3.62, -0.78], ["Ge", 3.6, -0.29, 1.75], ["Ge", -3.0, 2.57, -0.99], ["Se", -0.82, 0.72, -4.02], ["S", -1.35, -3.77, 1.46], ["S", 3.45, 2.09, 1.5]], "+1": [["Se", 0.79, -0.64, 1.62], ["Se", 0.29, 1.84, -0.46], ["Se", -1.76, -0.62, -0.45], ["Ge", -0.31, 2.67, 2.04], ["Ge", -2.66, -0.07, 2.11], ["Ge", -1.78, -3.25, -0.76], ["Ge", 2.89, 2.38, -0.75], ["S", -2.66, 2.3, 1.58], ["Ge", 0.93, -3.27, 1.83], ["Se", 3.75, -0.67, -0.64], ["Se", 1.41, -3.55, -0.64], ["Ge", 3.42, -0.24, 1.87], ["Se", -0.94, 0.82, -3.86], ["Ge", -3.07, 2.62, -0.84], ["S", -1.44, -3.66, 1.58], ["S", 3.33, 2.15, 1.6]], "0": [["Se", 0.06, 2.01, -0.14], ["Se", 0.55, -0.44, 1.88], ["Se", -1.97, -0.43, -0.13], ["Se", 3.53, -0.51, -0.31], ["Se", 1.18, -3.38, -0.3], ["Ge", -2.79, 0.03, 2.31], ["Ge", -0.49, 2.78, 2.3], ["Ge", -2.02, -3.03, -0.44], ["Ge", 2.59, 2.55, -0.44], ["Ge", 0.71, -3.01, 2.17], ["Ge", 3.11, -0.08, 2.19], ["Se", -1.18, 0.99, -3.52], ["Ge", -0.19, -2.24, -3.2], ["Ge", 2.15, 0.65, -3.3], ["S", -2.87, 2.43, 1.9], ["S", -1.67, -3.45, 1.91]]}}}, "notes": {"on all the methods": ["Charges from +2 to −2 were calculated, in a supercell of 64 atoms whose images lie 11.8 Å apart. There, at one mean-value k-point, away from Γ, VASP relaxed 98 defect structures with PBEsol, and then, with r²SCAN+rVV10, the best at each charge that the defect held. A relaxation stops, often at its first step in the second functional, once it is predicted to gain under 4 meV more in the first or 8 meV in the second (16 after its first step), and that gain is counted. One that runs out of steps may have up to 50 meV left. The size correction (after Kumagai and Oba) uses a static permittivity of 17 to 22 by axis. Of the structures in PBEsol, 28 began from random distortions on the reported site, at charges of +2, +1 and 0. Where PBEsol left other forms near the best there, the lowest few were relaxed in r²SCAN+rVV10 too. Last, four in PBEsol began from the best structure of a nearby charge. That stage found no clearly lower state that is counted. Each of three sites of Ge had its own search through the charges. The numbers here are for the site Ge1, on which the defect costs least in r²SCAN+rVV10, to within 0.1 eV, in mid-gap. Of the four sites that Ge has, only three were calculated.", "That near the valence-band top, and at so high a charge, (+2/+1) may not lie in the gap at all, given the error of the correction for the cell's size.", "The levels on the other sites are only for information, and are from r²SCAN+rVV10's energies in the first supercell, counted from HSE06's valence-band top. On Ge3 it costs 0.13 eV more in mid-gap, and has (+2/+1) at 0.26 eV; (+1/0) at 0.63 eV; (0/−2) at 0.85 eV. On Ge2 it costs 0.14 eV more in mid-gap, and has (+2/+1) at 0.27 eV; (+1/0) at 0.61 eV; (0/−1) at 0.79 eV; (−1/−2) at 1.21 eV.", "An electron that might trap itself beside it wasn't sought.", "Only the nearest neighbours are listed, so longer bonds may be left out.", "An element's sites are numbered in the order in which the structure lists them.", "Every value leaves out spin–orbit coupling, which in r²SCAN+rVV10 hardly changes the host's gap.", "The host was relaxed with its symmetry kept. On a coarser k-mesh that both codes took, VASP's gap with the supercell's PAW files differs from our DFT code's in HSE06 by −0.006 eV (−0.4%), and in DD-RSH-CAM by +0.026 eV (+1.8%).", "DD-RSH-CAM's share of exact exchange comes from the electronic permittivity in r²SCAN, and wasn't made self-consistent. Fitted to the screening in the random-phase approximation on r²SCAN's bands, its inverse range is 1.24 Å⁻¹.", "The search can still miss a lower structure. In 91 settled defects of a random sample, twelve further random starting structures at each charge that they held lowered the least energy at some Fermi level by over 0.1 eV in 11, in r²SCAN's first supercell. The median of those falls was 0.4 eV (17% of the gap), and the largest 1.9 eV. Counting unstable charges too, 27 of 424 states fell by over 0.1 eV. This record's values include no such further random structures.", "To scale any error here, 0.1 eV is 6.9% of this crystal's gap in HSE06. The tests and other runs of ours that the methods' notes cite mostly used earlier builds of the programs."], "on r²SCAN+rVV10": ["Aligned by the mean electrostatic potential, HSE06's valence-band top lies 0.16 eV below r²SCAN+rVV10's, and its conduction-band bottom 0.19 eV above r²SCAN+rVV10's, whose gap is 1.10 eV with the supercell's settings. Unless it is said below, a deep level stays put while those edges move, so its depth changes by that edge's shift.", "With r²SCAN+rVV10, VASP also relaxed the states that are stable or nearly so in a larger supercell, of 144 atoms whose images lie 15.6 Å apart, and corrected them likewise. That changed their energies by +0.04 eV at +2, +0.01 eV at +1, +0.04 eV at +1 with the hole trapped and 0.00 eV at 0. In that cell they and the perfect crystal were last relaxed with four k-points in place of one, which by itself changed their energies by up to 0.03 eV, except that a state with a trapped or a widely spread carrier kept one, and takes that change from a state without it. The results include those changes, while the structures and the relaxation that follows a capture are the first cell's. Any other charge takes the change of the nearest one that was repeated without a trapped carrier. Counting from the valence-band top, the first cell alone gave (+2/+1) at 0.15 eV; (+1/0) at 0.55 eV.", "At a charge of 0, it has 3 Se at 2.01 Å, where Ge had 3 Se at 2.55 Å, and lies 0.6 Å off the site. At a charge of +1, with one unpaired electron and 61% of the atoms' spin on one C, it has 3 Se at 1.92 Å, where Ge had 3 Se at 2.55 Å, and lies 1.0 Å off the site. At a charge of +2, it has 3 Se at 1.87 Å, where Ge had 3 Se at 2.55 Å, and lies 1.2 Å off the site.", "These energies put the crystal 31 meV per atom above its competing phases of other formulas, so it is taken as level with them, which narrows the chemical potentials' range or fixes them.", "At a charge of +1 the defect can capture an electron from the conduction-band bottom, which frees 0.91 eV. The atoms then move, by 3.2 amu^½ Å in mass-weighted distance, and give 0.43 eV to phonons, so the emission peaks at 0.48 eV. Of that relaxation, 0.05 eV is the correction for the cell's size, mostly for the ions' polarisation beyond it. The motion and its forces are only those within the cell. By the forces that set off that motion, the phonons' mean energy is 19 meV, and so the Huang–Rhys factor is 22. That makes the band 0.21 eV wide at half its height in the cold, and 0.36 eV at 300 K. The two states' parabolas cross 0.13 eV up, which is the classical barrier to capture without light. Any error in HSE06's gap passes into these energies. Stiff modes rule the phonons' mean energy, so the Huang–Rhys factor is a lower bound. In our tests of an earlier version of this method in GaN, emission peaks were 0.15 to 0.9 eV too low, or 4 to 26% of its gap.", "The level (+2/+1) lies inside r²SCAN's own valence band, and would leave the gap if it moved with that edge to HSE06's.", "The chemical potentials rest on energies at 0 K in r²SCAN+rVV10, by our DFT code, of the elements, the host and any competing phases, each relaxed within its symmetry and searched for lower magnetic states in small cells. Those phases were picked from lists of known and predicted crystals by earlier calculations and learned potentials' estimates, so one may have been missed. Unmeasured cells that seem to be only the host with a little of the guest weren't counted."], "on HSE06": ["Our DFT code then relaxed the perfect cell and four of the defect's structures in HSE06, on the same lattice but without dispersion forces. The perfect cell's atoms moved by up to 0.02 Å, which gained 0.02 eV, and the defect's structures were given the same moves beforehand. The valence-band top and the gap of 1.47 eV are HSE06's by our DFT code for the crystal's own cell, whose atoms were relaxed likewise, but on a k-mesh and with its symmetry kept. That widened the gap by 0.01 eV.", "At each structure's end our DFT code searched for a lower electronic state, with the net spin free. The atoms were held in that search, so it can miss a state that is lower only once they have moved. For the states that count it found none more than 0.03 eV lower.", "With r²SCAN+rVV10, VASP also relaxed the states that are stable or nearly so in a larger supercell, of 144 atoms whose images lie 15.6 Å apart, and corrected them likewise. That changed their energies by +0.04 eV at +2, +0.01 eV at +1 and 0.00 eV at 0. In that cell they and the perfect crystal were last relaxed with four k-points in place of one, which by itself changed their energies by up to 0.03 eV, except that a state with a trapped or a widely spread carrier kept one, and takes that change from a state without it. HSE06 wasn't run in that cell, and its energies at those charges are given the same changes. Any other charge takes the change of the nearest one that was repeated without a trapped carrier. Where its own hole is spread and not trapped, that state takes the change of the one without it.", "As the Fermi level rises through the gap, the defect's charge goes from +2 to +1, then 0. (+2/+1) lies 0.17 eV above the valence-band top and 1.30 eV below the conduction-band bottom. (+1/0) lies 0.68 eV above the valence-band top and 0.79 eV below the conduction-band bottom. No negative state was found to be stable in the gap.", "Counting from the valence-band top, the study from r²SCAN+rVV10's energies, in HSE06's gap of 1.46 eV on r²SCAN's structure, has (+2/+1) at 0.12 eV; (+1/0) at 0.55 eV.", "At a charge of 0, it has 3 Se at 2.00 Å, where Ge had 3 Se at 2.54 Å, and lies 0.6 Å off the site. At a charge of +1, with one unpaired electron and 47% of the atoms' spin on one C, it has 3 Se at 1.90 Å, where Ge had 3 Se at 2.54 Å, and lies 1.1 Å off the site. At a charge of +2, it has 3 Se at 1.86 Å, where Ge had 3 Se at 2.54 Å, and lies 1.2 Å off the site.", "The defect's own relaxation in HSE06 gained 0.02 eV at +2, 0.02 eV at +1 and 0.01 eV at 0.", "At a charge of +1 the defect can capture an electron from the conduction-band bottom, which frees 0.79 eV. The atoms then move, by 3.2 amu^½ Å in mass-weighted distance, and give 0.36 eV to phonons, so the emission peaks at 0.43 eV. Of that relaxation, 0.05 eV is the correction for the cell's size, mostly for the ions' polarisation beyond it. The motion and its forces are only those within the cell. By the forces that set off that motion, the phonons' mean energy is 19 meV, and so the Huang–Rhys factor is 19. That makes the band 0.20 eV wide at half its height in the cold, and 0.33 eV at 300 K. The two states' parabolas cross 0.13 eV up, which is the classical barrier to capture without light. Any error in HSE06's gap passes into these energies. Stiff modes rule the phonons' mean energy, so the Huang–Rhys factor is a lower bound. This hybrid's light, as it's calculated here, wasn't checked against measurement."], "on DD-RSH-CAM": ["Our DFT code then relaxed the perfect cell and four of the defect's structures in DD-RSH-CAM, on the same lattice but without dispersion forces. The perfect cell's atoms moved by up to 0.02 Å, which gained 0.01 eV, and the defect's structures were given the same moves beforehand. The valence-band top and the gap of 1.41 eV are DD-RSH-CAM's by our DFT code for the crystal's own cell, whose atoms were relaxed likewise, but on a k-mesh and with its symmetry kept. That hardly changed the gap. DD-RSH-CAM's share of exact exchange falls from 100% at short range to 8% at long range, which is the inverse of the crystal's electronic permittivity, and is half way between at 0.4 Å.", "At each structure's end our DFT code searched for a lower electronic state, with the net spin free. The atoms were held in that search, so it can miss a state that is lower only once they have moved. For the states that count it found none more than 0.03 eV lower.", "With r²SCAN+rVV10, VASP also relaxed the states that are stable or nearly so in a larger supercell, of 144 atoms whose images lie 15.6 Å apart, and corrected them likewise. That changed their energies by +0.04 eV at +2, +0.01 eV at +1 and 0.00 eV at 0. In that cell they and the perfect crystal were last relaxed with four k-points in place of one, which by itself changed their energies by up to 0.03 eV, except that a state with a trapped or a widely spread carrier kept one, and takes that change from a state without it. DD-RSH-CAM wasn't run in that cell, and its energies at those charges are given the same changes. Any other charge takes the change of the nearest one that was repeated without a trapped carrier. Where its own hole is spread and not trapped, that state takes the change of the one without it.", "As the Fermi level rises through the gap, the defect's charge goes from +2 to +1, then 0. (+2/+1) lies 0.18 eV above the valence-band top and 1.23 eV below the conduction-band bottom. (+1/0) lies 0.64 eV above the valence-band top and 0.78 eV below the conduction-band bottom. No negative state was found to be stable in the gap.", "Counting from the valence-band top, the study from r²SCAN+rVV10's energies, in HSE06's gap of 1.5 eV, has (+2/+1) at 0.12 eV; (+1/0) at 0.55 eV. That puts (+2/+1) 1.33 eV and (+1/0) 0.91 eV below HSE06's conduction-band bottom.", "At a charge of 0, it has 3 Se at 2.01 Å, where Ge had 3 Se at 2.55 Å, and lies 0.6 Å off the site. At a charge of +1, with one unpaired electron and 48% of the atoms' spin on one C, it has 3 Se at 1.91 Å, where Ge had 3 Se at 2.55 Å, and lies 1.0 Å off the site. At a charge of +2, it has 3 Se at 1.86 Å, where Ge had 3 Se at 2.55 Å, and lies 1.3 Å off the site.", "The defect's own relaxation in DD-RSH-CAM gained 0.02 eV at +2, 0.02 eV at +1 and 0.01 eV at 0.", "At a charge of +1 the defect can capture an electron from the conduction-band bottom, which frees 0.78 eV. The atoms then move, by 3.2 amu^½ Å in mass-weighted distance, and give 0.39 eV to phonons, so the emission peaks at 0.39 eV. Of that relaxation, 0.05 eV is the correction for the cell's size, mostly for the ions' polarisation beyond it. The motion and its forces are only those within the cell. By the forces that set off that motion, the phonons' mean energy is 19 meV, and so the Huang–Rhys factor is 20. That makes the band 0.20 eV wide at half its height in the cold, and 0.34 eV at 300 K. The two states' parabolas cross 0.10 eV up, which is the classical barrier to capture without light. Any error in DD-RSH-CAM's gap passes into these energies. Stiff modes rule the phonons' mean energy, so the Huang–Rhys factor is a lower bound. This hybrid's light, as it's calculated here, wasn't checked against measurement."]}, "run_times": ["HSE06 single point, with a search for lower states, in our DFT code, 2 runs (64 atoms): 506 to 609 s each on 8 vCPUs (Intel Xeon).", "HSE06 relaxation, with a search for lower states, in our DFT code, 5 runs (64 atoms): 605 to 3,009 s each on 8 vCPUs (AMD EPYC, Intel Xeon).", "HSE06 band edges of the host in our DFT code, 2 runs (16 atoms): 51 to 62 s each on 16 vCPUs (AMD EPYC, Intel Xeon).", "HSE06 relaxation of the host's own cell in our DFT code (16 atoms): 236 s on 8 vCPUs (Intel Xeon).", "DD-RSH-CAM single point, with a search for lower states, in our DFT code, 2 runs (64 atoms): 297 to 1,499 s each on 8 vCPUs (AMD EPYC, Intel Xeon).", "DD-RSH-CAM relaxation, with a search for lower states, in our DFT code, 5 runs (64 atoms): 552 to 3,415 s each on 8 vCPUs (AMD EPYC, Intel Xeon).", "DD-RSH-CAM band edges of the host in our DFT code, 2 runs (16 atoms): 79 to 171 s each on 16 vCPUs (AMD EPYC, Intel Xeon).", "DD-RSH-CAM relaxation of the host's own cell in our DFT code (16 atoms): 495 s on 8 vCPUs (Intel Xeon).", "HSE06 single point of a reference in our DFT code, 2 runs (2 to 4 atoms): 16 to 22 s each on 8 vCPUs (AMD EPYC).", "r²SCAN+rVV10 single point, with a search for lower states, in our DFT code, 4 runs (64 atoms): 50 to 217 s each on 8 vCPUs (AMD EPYC, Intel Xeon).", "r²SCAN+rVV10 single point of a reference in our DFT code, 2 runs (2 to 4 atoms): 3 to 10 s each on 8 vCPUs (AMD EPYC, Intel Xeon).", "G₀W₀ of the host in our DFT code (16 atoms): 109 s on 16 vCPUs (Intel Xeon).", "G₀W₀ of a doped supercell in our DFT code, 2 runs (64 atoms): 103 to 114 s each on 16 vCPUs (Intel Xeon)."]}